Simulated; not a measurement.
{"formula": "K2SiN2", "space_group": "Ibam", "property": "relaxed structure and formation energy", "method": {"name": "r²SCAN", "program": "dft", "known_error": "On compounds other than oxides and halides in our tests, it missed measured formation enthalpies by 0.06 eV per atom and volumes by 1.6% on average. Its competing phases and elements may have used any of our builds. Put on one zero, their energies agreed within 0.13 meV per atom in nine of ten, but about one magnetic run in fifty ended in another state."}, "notes": ["A learned potential took the relaxation's first steps, and DFT finished it. No distortion of lower symmetry was looked for, except any that an order of spins or orbitals brings, so the crystal may be unstable against one.", "The hull is built from a list of measured and predicted phases of these elements, in the same method. Most of those were relaxed by a learned potential and then loosely by DFT, which in a few left the potential's cell as it was.", "The formation energy is relative to bcc K, diamond Si and N₂ molecules.", "Our list of phases has no other structure of this formula, so none was compared.", "The gap in r²SCAN is typically 20 to 30% too narrow, by our tests."], "values": {"formation_energy_eV_per_atom": -0.706, "energy_above_hull_meV_per_atom": 6, "cohesive_energy_eV_per_atom": 3.9, "band_gap_eV": 2.56, "gap_is_direct": false, "least_direct_gap_eV": 2.85, "density_g_per_cm3": 2.71, "volume_Å3_per_atom": 16.47, "magnetic_order": "none", "dimensions_of_bonding": 3, "is_polar": false, "nearest_neighbours_Å": {"Si–N": 1.78, "K–N": 2.8}, "neighbours": {"K": "6 N at 2.80 to 3.26 Å, 2 K at 3.04 Å and 2 Si at 3.05 Å", "Si": "4 N at 1.78 Å and 2 Si at 2.44 Å [SiN₄ tetrahedron, angles 93 to 119°]", "N": "2 Si at 1.78 Å (87° apart) and 6 K at 2.80 to 3.26 Å"}, "lowest_mixture_of_other_formulas": [{"formula": "KSi2N3", "space_group": "C2/c", "share_of_atoms": 0.6, "formation_energy_eV_per_atom": -1.134, "structure_is_by_analogy": true}, {"formula": "K", "share_of_atoms": 0.25}, {"formula": "KN2", "space_group": "C2/m", "share_of_atoms": 0.15, "formation_energy_eV_per_atom": -0.21, "structure_is_from": "Alexandria"}], "energy_above_that_mixture_meV_per_atom": 6}, "structure": {"cell": {"a": 6.285, "b": 10.744, "c": 4.877}, "sites": [["K", "8j", 0.1441, 0.3441, 0], ["Si", "4a", 0, 0, 0.25], ["N", "8j", 0.1483, 0.0834, 0]], "relaxed_in": "r²SCAN", "before_relaxation": {"source": "a calculated one, made by putting other elements into a structure from the Materials Project or the Crystallography Open Database and relaxing it with the learned potential PET-OMat", "space_group": "Ibam", "cell": {"a": 6.532, "b": 10.855, "c": 4.92}, "sites": [["K", "8j", 0.1544, 0.3442, 0], ["Si", "4a", 0, 0, 0.25], ["N", "8j", 0.1439, 0.0833, 0]]}}, "notes_on_the_results": {"notes": ["Through its 4 N, Si shares edges with 2 Si. That count leaves out K.", "The relaxed crystal is itself among the listed phases, one from our own calculations.", "No moments survive from a start with parallel spins.", "The band gap is indirect, from the zone-boundary point k = (0, 1, 0) to Γ. The least direct gap lies at Γ. Here k is in the reciprocal axes of the conventional cell."]}, "run_times": {"relaxation_and_ground_state": ["r²SCAN single point (10 atoms, 72 k-points, spin-polarised): 5 s on 4 vCPUs (AMD EPYC 9R45).", "r²SCAN single point (10 atoms, 240 k-points): 7 s on 16 vCPUs (Intel Xeon).", "r²SCAN relaxation (10 atoms, 72 k-points, 5 steps): 3 s on one H100 GPU.", "r²SCAN single point with band energies, 2 runs (10 atoms, 72 k-points): 8 s (bands at 8 k-points) and 11 s (bands at 79 k-points) on 4 vCPUs (Intel Xeon).", "Together these used 3.5 vCPU-minutes and 3 s of an H100."]}}